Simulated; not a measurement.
{"formula": "La6Sb3AsP2", "space_group": "C2/m", "property": "Mössbauer parameters", "of": {"nucleus": "121Sb"}, "method": {"name": "r²SCAN+rVV10", "program": "dft", "known_error": "In our tests its isomer shifts missed 16 measured ones by 0.5 mm/s on average, and its quadrupole couplings missed 83 measured ones of various elements, three of them Sb's, by 10% in the median."}, "notes": ["The parameters are for atoms at rest. Velocities are for the γ ray of 37.13 keV. The coupling is eQVzz, for the ground level's tabulated quadrupole moment Q of −543 mb (Stone, IAEA, INDC(NDS)-0833, 2021). A site's number counts its element's sites in the structure's order.", "The isomer shift is against InSb, from the density at the nucleus by a straight line that is fitted to the measured shifts of 16 sites. In our tests that line put InSb itself at +0.47 mm/s, and not at zero. How well it ranks similar crystals hasn't been tested.", "Spin–orbit coupling is left out, which can move the gradients at and beside Sb. In our tests it moved some heavy elements' by next to nothing, and Bi's in Bi₂Se₃ by over half."], "caution": "Some of these results are doubtful; see the notes after them.", "values": {"sites": {"Sb1": {"isomer_shift_mm_per_s": 0.98, "quadrupole_coupling_mm_per_s": -0.27, "Vzz_1e21_V_per_m2": 0.63, "asymmetry": 0.05, "Vzz_axis": "towards a neighbouring La"}, "Sb2": {"isomer_shift_mm_per_s": 0.99, "quadrupole_coupling_mm_per_s": 0.16, "Vzz_1e21_V_per_m2": -0.38, "asymmetry": 0.36, "Vzz_axis": "along a (towards a neighbouring La)"}}, "mean_isomer_shift_mm_per_s": 0.98}, "structure": {"cell": {"a": 19.481, "b": 4.447, "c": 8.949, "beta": 103.77}, "sites": [["La", "4i", 0.164, 0, 0.5954], ["La", "4i", 0.1712, 0, 0.0722], ["La", "4i", 0.495, 0, 0.257], ["Sb", "2a", 0, 0, 0], ["Sb", "4i", 0.3339, 0, 0.6672], ["As", "2c", 0, 0, 0.5], ["P", "4i", 0.3328, 0, 0.166]], "relaxed_in": "r²SCAN+rVV10", "starting_structure": "a calculated one from the Alexandria database"}, "ground_state": {"method": "r²SCAN+rVV10", "program": "dft", "energy_above_hull_meV_per_atom": 26, "magnetic_order": "none"}, "notes_on_the_results": {"notes": ["At Sb2, a coarser mesh of k-points changes the quadrupole coupling by 0.01 mm/s.", "By Löwdin's projections, Sb1's valence shell holds 1.54 s and 3.88 p electrons, of which the p orbital along the axis of Vzz holds 1.30 electrons, and the two across it 1.29 each on average; Sb2's valence shell holds 1.54 s and 3.89 p electrons, of which the p orbital along the axis of Vzz holds 1.30 electrons, and the two across it 1.30 each on average. These counts move charge from anions to cations, so they compare only between sites with like neighbours, and to about 0.03 electron. In our tests an imbalance of under 0.2 electron followed the gradient poorly. In a few test crystals an s electron was worth about −19 mm/s of shift, and a p electron +1."]}, "run_times": {"this_property": ["r²SCAN+rVV10 single point with electric field gradients, 2 runs (12 atoms): 19 s (270 k-points) and 28 s (525 k-points) on 16 vCPUs (AMD EPYC).", "r²SCAN+rVV10 single point (12 atoms, 270 k-points): 29 s on 16 vCPUs (AMD EPYC).", "Together these used 20 vCPU-minutes."]}}